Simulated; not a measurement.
{"subject": "A step of wet etching: the Si–Si bond of Si(SiH₃)(OH)₂–SiH₃, attacked in water by HCl, with 3 further water molecules", "context": "The cluster is a free molecule that stands for one site of silicon, with no lattice to hold it. The etchant is met in hydrochloric acid and the SC-2 clean. Clusters and etchants are crossed systematically, so this needn't be a workable etch, and one step's rate isn't a film's etch rate.", "cluster_smiles": "O[Si:1](O)([SiH3])[SiH3:2]", "etchant_smiles": "[ClH:3]", "numbered_atoms": "1 is the centre, 2 leaves it, and 3 or an atom like it attacks. Protons on N, O, S and halogens are free to move, so the names are of the starting forms.", "total_charge": 0, "method": {"search": "A learned potential (OrbMol-v2), with a correction for the solvent that we fitted to DFT, searched at random for the complexes, intermediates and saddles, with protons passing directly or by way of the other molecules. It kept only paths on which the named etchant breaks the named bond, though a water may bind the centre too, and which leave the cluster's other bonds whole. So an attack by another of the molecules, on another bond or on a capping group may be faster. Most of that search ran on a quicker network that we taught to copy the potential, which then refined the lowest. All structures are closed shells, so no path by way of radicals, or of the solid's own electrons and holes, was searched.", "structures_and_vibrations": "B3LYP-D4 in PySCF, in a C-PCM continuum of water with SMD's radii (but at least 2 Å for metals), then converged the lowest candidates, followed each saddle downhill to both its ends by relaxations in short steps, and gave the vibrations, by differences of its forces. Its basis is def2-SVP on H to F, and def2-TZVP on heavier atoms without the main groups' f functions, with diffuse functions on N, chalcogens and halogens. Every structure, vibration and energy here is from DFT or beyond. ", "energies": "Final energies are single points by PySCF, in the def2-TZVPD basis with density fitting, in SMD's continuum of water at 25 °C, with SMD18's radii for Br and I and at least 2 Å for each metal. Elements past Kr have def2's scalar-relativistic core potentials, and there is no other relativity, no spin–orbit coupling and no counterpoise correction. The second continuum is C-PCM, with 1.2 times the van der Waals radii (1.32 Å for H, and at least 2.4 Å for metals) and no surface tensions. The values in a vacuum are on the same structures. There most ions with two or more negative charges don't bind their last electrons, which only the basis holds in. CCSD(T) is a composite estimate of its basis limit in a vacuum, with ωB97M-V's solvation energy added: Hartree–Fock in quadruple zeta, MP2's correlation extrapolated from triple and quadruple zeta (both by PySCF), and Psi4's DLPNO-CCSD(T) less its local MP2 in triple zeta, with its normal cut-offs, but for a tight one on pairs and looser ones on triples. The bases are jun-cc-pV(n+d)Z for H, B to F and Al to Cl, cc-pwCVnZ for the d block, and aug-cc-pwCVnZ less its highest diffuse shell for the heavier p block, with core potentials from Cu on. The d block's outer cores and the heavier p block's d shells are correlated, and other cores are frozen. On 14 small reactions of ours, the local approximation was 0.014 eV (0.6% of their mean size) from canonical CCSD(T) on average, and at most 0.04 eV (3%), and bound every complex a little too weakly.", "charges_and_bond_orders": "Charges, Wiberg's bond orders (both in intrinsic atomic orbitals) and frontier levels are ωB97M-V's in SMD. Atoms are numbered by their lines in that point's own structure, and angles are in degrees.", "free_energies": "A free energy adds to each method's energy the zero-point and thermal terms of a rigid rotor and harmonic oscillator, with Grimme's free-rotor entropy for soft modes, at 1 mol/L. Each state is the lowest arrangement that was found for it, with no symmetry number or entropy of conformers, so values are for one bond. Changes of conformer and of hydrogen bonds, the moves of protons away from an intermediate's centre or within the reactants' and products' complexes, and a metal's uptake of water are all taken to be fast.", "barriers_and_rates": "The barrier is the largest rise in free energy along the path, from the separate reactants, their complex, or any intermediate that is reached before that rise's top. B3LYP-D4, with estimated thermal terms, judges which minima off the path are so reached. But where such a minimum seemed deep enough to raise the barrier, and its way in lay within about 30 kJ/mol of that top, ωB97M-V at 25 °C settles it for all methods. Every method's barrier is along the path that is lowest by ωB97M-V, which needn't be its own lowest. Rates are Eyring's, with no tunnelling or recrossing. The continuum is that of pure water at 25 °C at every temperature, which is a rough stand-in for a hot or concentrated bath, and its own entropy is counted in the energy. Bringing molecules together costs a gas's entropy here, so a barrier from the separate reactants probably grows too fast with temperature, by roughly 15 kJ/mol in 100 K, and these rates give no reliable activation energy."}, "known_errors": "These calculations missed their check against measurements, in every method. On 31 measured rates of molecules in water, ωB97M-V's barriers are 13 kJ/mol (17%) off on average, which is over a hundredfold in rate. It orders 49 of 53 clearly different pairs of molecules' rates rightly, but its differences are about as far off as the measured ones are large. Against 19 etch rates of Si, Ge and their compounds, each taken as one site's barrier, it's 27 kJ/mol (30%) off, and orders only 16 of 21 clear pairs rightly, so it doesn't predict selectivities. Its 22 activation energies are 30 kJ/mol (51%) too low on average. No molecule tested an oxidation, fluoride's attack on Si, or any bond of Si or Ge but Si–O, and nothing tested HfO₂, ZrO₂, a low-k film or any III–V compound but AlN. For Si–Si and Si–H bonds, ωB97M-V's barriers are 4 kJ/mol (5%) off on average against five etch rates of silicon, in baths with no oxidant. In our own tests, three new searches in place of the one, with an earlier and less thorough way of following them up, moved 102 barriers by 4 kJ/mol (6%) on average, 13 of them by over 10, and by at most 26. Converging and vibrating the structures again in a triple-zeta basis on every atom moved 21 smaller cases' barriers by 1.2 kJ/mol (1.4%) on average, and by at most 4. The forces leave out the grid's response. Adding it, on a finer grid, moved 34 structures' free energies by 0.3 kJ/mol on average (0.4% of a typical barrier), and by at most 3.", "separate_reactants": {"about": "The zero of every level is the cluster alone at 1 mol/L, and the etchant together with its waters at 1 mol/L, each in the continuum. That leaves out the coming together of Cl⁻ and H₃O⁺ from a dilute bath, whose free energy is +22 kJ/mol by ωB97M-V at 1 mol/L, from three waters round each.", "cluster": {"centre": "Si2", "centre's_charge": 1.08, "centre's_neighbours": [{"atoms": "Si2–Si5", "group": "SiH₃, which leaves", "length_ang": 2.353, "bond_order": 0.93, "charge": 0.33}, {"atoms": "Si2–O1", "group": "OH", "length_ang": 1.664, "bond_order": 0.75, "charge": -0.91, "hydrogen_bonds_accepted": 0, "angle_from_the_leaving_atom": 111}, {"atoms": "Si2–O3", "group": "OH", "length_ang": 1.664, "bond_order": 0.75, "charge": -0.91, "hydrogen_bonds_accepted": 0, "angle_from_the_leaving_atom": 104}, {"atoms": "Si2–Si4", "group": "SiH₃", "length_ang": 2.353, "bond_order": 0.93, "charge": 0.33, "angle_from_the_leaving_atom": 115}], "highest_filled_eV": -9.265, "lowest_empty_eV": 0.773}, "etchant_with_its_waters": {"molecules": "Cl⁻ + H₃O⁺ + 2 H₂O", "highest_filled_eV": -9.665}}, "mechanism": "direct: no adduct of the new group was found to lie on the path", "lowest_path_found": [{"point": "the reactants' complex", "molecules": "Si₃H₈O₂ + Cl⁻ + H₃O⁺ + 2 H₂O", "free_energy_at_25_C_kJ_per_mol": {"ωB97M-V": 9.1, "PBE0-D3(BJ)": 4.5, "r²SCAN-D4": 6.4, "LC-ωPBE-D3(BJ)": 9.1, "CCSD(T)": 8.4, "ωB97M-V in C-PCM": 12.6}, "energy_without_thermal_terms_by_ωB97M-V_kJ_per_mol": -47.2, "centre": "Si2", "centre's_charge": 1.05, "centre's_neighbours": [{"atoms": "Si2–Si5", "group": "SiH₃, which leaves", "length_ang": 2.355, "bond_order": 0.94, "charge": 0.34}, {"atoms": "Si2–O1", "group": "OH", "length_ang": 1.649, "bond_order": 0.79, "charge": -0.91, "hydrogen_bonds_accepted": 0, "angle_from_the_leaving_atom": 112}, {"atoms": "Si2–O3", "group": "OH", "length_ang": 1.689, "bond_order": 0.7, "charge": -0.85, "hydrogen_bonds_accepted": 1, "angle_from_the_leaving_atom": 104}, {"atoms": "Si2–Si4", "group": "SiH₃", "length_ang": 2.353, "bond_order": 0.95, "charge": 0.35, "angle_from_the_leaving_atom": 114}], "imaginary_modes_counted_as_real_per_cm": ["25i"]}, {"point": "saddle 1", "what": "Between the two ends of its descents, Si2–Cl6 forms, Si2–Si5 breaks, H10 moves from O1 to Si5, H19 moves from O8 to O9 and H23 moves from O9 to O1.", "unstable_mode_per_cm": "36i", "that_mode_mostly_changes": ["Si5–H10", "Si2–Si5"], "free_energy_at_25_C_kJ_per_mol": {"ωB97M-V": 106.4, "PBE0-D3(BJ)": 108.1, "r²SCAN-D4": 110.4, "LC-ωPBE-D3(BJ)": 119.4, "CCSD(T)": 115.4, "ωB97M-V in C-PCM": 112.9}, "energy_without_thermal_terms_by_ωB97M-V_kJ_per_mol": 59.5, "centre": "Si2", "centre's_charge": 1.29, "centre's_neighbours": [{"atoms": "Si2–Si5", "group": "SiH₃, which leaves", "length_ang": 3.45, "bond_order": 0.1, "charge": -0.28}, {"atoms": "Si2–O1", "group": "OH", "length_ang": 1.656, "bond_order": 0.72, "charge": -0.88, "hydrogen_bonds_accepted": 1, "angle_from_the_leaving_atom": 72}, {"atoms": "Si2–O3", "group": "OH", "length_ang": 1.659, "bond_order": 0.71, "charge": -0.86, "hydrogen_bonds_accepted": 1, "angle_from_the_leaving_atom": 77}, {"atoms": "Si2–Si4", "group": "SiH₃", "length_ang": 2.337, "bond_order": 0.92, "charge": 0.35, "angle_from_the_leaving_atom": 77}, {"atoms": "Si2–Cl6", "group": "Cl", "length_ang": 2.092, "bond_order": 0.84, "charge": -0.37, "hydrogen_bonds_accepted": 0, "angle_from_the_leaving_atom": 172}], "other_changing_bonds": [{"atoms": "Si5–H10", "length_ang": 2.487, "bond_order": 0.1}, {"atoms": "O8–H19", "length_ang": 1.06, "bond_order": 0.59}, {"atoms": "O9–H19", "length_ang": 1.438, "bond_order": 0.24}]}, {"point": "the products' complex", "molecules": "Si₂H₅O₂Cl + SiH₄ + 3 H₂O", "free_energy_at_25_C_kJ_per_mol": {"ωB97M-V": -78.8, "PBE0-D3(BJ)": -57.6, "r²SCAN-D4": -64.9, "LC-ωPBE-D3(BJ)": -69.3, "CCSD(T)": -79.4, "ωB97M-V in C-PCM": -80.7}, "energy_without_thermal_terms_by_ωB97M-V_kJ_per_mol": -118.5, "centre": "Si2", "centre's_charge": 1.34, "centre's_neighbours": [{"atoms": "Si2–Si5", "group": "SiH₄, which leaves", "length_ang": 4.091, "bond_order": 0, "charge": 0.57}, {"atoms": "Si2–O1", "group": "OH", "length_ang": 1.621, "bond_order": 0.83, "charge": -0.92, "hydrogen_bonds_accepted": 0}, {"atoms": "Si2–O3", "group": "OH", "length_ang": 1.637, "bond_order": 0.74, "charge": -0.89, "hydrogen_bonds_accepted": 1}, {"atoms": "Si2–Si4", "group": "SiH₃", "length_ang": 2.34, "bond_order": 0.92, "charge": 0.34}, {"atoms": "Si2–Cl6", "group": "Cl", "length_ang": 2.117, "bond_order": 0.78, "charge": -0.41, "hydrogen_bonds_accepted": 0}], "imaginary_modes_counted_as_real_per_cm": ["39i"]}], "barrier": {"at_25_C_kJ_per_mol": {"ωB97M-V": 106.4, "PBE0-D3(BJ)": 108.1, "r²SCAN-D4": 110.4, "LC-ωPBE-D3(BJ)": 119.4, "CCSD(T)": 115.4, "ωB97M-V in C-PCM": 112.9}, "range_over_the_methods_kJ_per_mol": 13.0, "that_range_as_percent_of_ωB97M-V's_barrier": 12, "by_ωB97M-V_it_runs": "from the separate reactants to saddle 1", "its_parts_by_ωB97M-V_kJ_per_mol": {"energy_in_a_vacuum": 42.2, "the_continuum": 17.3, "zero_point_energy": -0.1, "thermal_enthalpy": 1.7, "minus_T_times_entropy": 45.4}, "the_same_rise_by_the_structures'_B3LYP-D4_kJ_per_mol": 120.9}, "rates": [{"celsius": 25, "barrier_by_ωB97M-V_kJ_per_mol": 106.4, "log10_of_the_rate_per_second_with_1_mol_per_L_of_etchant_with_its_parts_together": {"ωB97M-V": -5.9, "PBE0-D3(BJ)": -6.1, "r²SCAN-D4": -6.5, "LC-ωPBE-D3(BJ)": -8.1, "CCSD(T)": -7.4, "ωB97M-V in C-PCM": -7.0}}, {"celsius": 80, "barrier_by_ωB97M-V_kJ_per_mol": 115.5, "log10_of_the_rate_per_second_with_1_mol_per_L_of_etchant_with_its_parts_together": {"ωB97M-V": -4.2, "PBE0-D3(BJ)": -4.5, "r²SCAN-D4": -4.8, "LC-ωPBE-D3(BJ)": -6.1, "CCSD(T)": -5.5, "ωB97M-V in C-PCM": -5.2}}], "net_reaction": {"about": "That bond's reaction with the neutral reagent, between separate molecules in the continuum with no explicit water, each at 1 mol/L but for water, which is pure. Against eight measured equilibria, ωB97M-V's net reactions are 28 kJ/mol (109%) too favourable for the four in which HF replaces a borate's OH, and 6 (47%) off on average for the rest.", "smiles": "Cl + O[Si](O)([SiH3])[SiH3] >> O[Si](O)([SiH3])Cl + [SiH4]", "free_energy_at_25_C_kJ_per_mol": {"ωB97M-V": -124.2, "PBE0-D3(BJ)": -107.9, "r²SCAN-D4": -117.3, "LC-ωPBE-D3(BJ)": -111.2, "CCSD(T)": -119.1, "ωB97M-V in C-PCM": -122.8}, "energy_without_thermal_terms_by_ωB97M-V_kJ_per_mol": -121.1}, "other_saddles_or_held_points": {"about": "These are the structures' own B3LYP-D4 energies, with no thermal terms, above the reactants' complex. None is on the paths above.", "list": [{"between": ["the reactants' complex", "an adduct"], "is_a_saddle": true, "energy_kJ_per_mol": 34.8, "changing_bonds_ang": ["Si–Cl 2.93", "O–H 1.19", "O–H 1.23"]}, {"between": ["the products' complex", "an intermediate with the bond broken and nothing in its place"], "is_a_saddle": false, "energy_kJ_per_mol": 81.9, "changing_bonds_ang": ["Si–Cl 4.13"]}, {"between": ["the products' complex", "an intermediate with the bond broken and nothing in its place"], "is_a_saddle": true, "energy_kJ_per_mol": 109.9, "changing_bonds_ang": ["Si–Cl 3.26"]}, {"between": ["the products' complex", "an intermediate with the bond broken and a new group on the centre"], "is_a_saddle": true, "energy_kJ_per_mol": 116.3, "changing_bonds_ang": ["O–H 1.17", "Si–H 1.90"]}, {"between": ["the products' complex", "an adduct"], "is_a_saddle": true, "energy_kJ_per_mol": 136.6, "changing_bonds_ang": ["Si–Si 3.19", "O–H 1.46", "O–H 1.05", "O–H 1.05", "O–H 1.46"]}, {"between": ["an intermediate with the bond broken and a new group on the centre", "a side reaction's product"], "is_a_saddle": true, "energy_kJ_per_mol": 140.0, "changing_bonds_ang": ["Si–Si 3.25", "O–H 1.48", "O–H 1.04"]}, {"between": ["the reactants' complex", "an intermediate with the bond broken and nothing in its place"], "is_a_saddle": true, "energy_kJ_per_mol": 146.6, "changing_bonds_ang": ["Si–Si 2.64", "Si–H 1.81", "Cl–H 1.65"]}]}, "starts_in_the_search": 8091, "series": ["Si–SiH₃, with OH or SiH₃ on the centre, in which what changes is the number of SiH₃ groups on the centre", "Si(SiH₃)–SiH₃, with H or OH on the centre, in which what changes is the number of OH groups on the centre", "Si(SiH₃)–SiH₃, with OH or F on the centre, in which what changes is the number of F groups on the centre", "M(OH)₂ with two M′H₃ groups, one of which leaves, in which what changes is the elements M and M′", "Si(SiH₃)(OH)₂–SiH₃ with each etchant"], "structures_ang": {"the separate cluster": ["O -1.272 -1.494 0.429", "Si -0.250 -0.180 0.429", "O -0.117 0.490 1.946", "Si -1.259 1.321 -1.077", "Si 1.951 -0.820 -0.104", "H -1.014 -2.288 0.924", "H -0.899 0.903 2.347", "H -2.605 1.724 -0.587", "H -0.422 2.542 -1.217", "H -1.409 0.693 -2.417", "H 2.867 0.349 -0.034", "H 1.998 -1.378 -1.482", "H 2.433 -1.861 0.844"], "the reactants' complex": ["O 1.556 0.800 -0.264", "Si 0.069 1.109 -0.907", "O -1.113 1.128 0.299", "Si 0.221 3.244 -1.886", "Si -0.635 -0.583 -2.386", "Cl 2.231 -2.090 0.541", "O 1.138 -0.684 3.129", "O -1.206 -0.779 2.119", "O -0.729 -3.000 0.968", "H 1.788 -0.132 -0.012", "H -1.229 1.943 0.815", "H -1.093 3.644 -2.455", "H 1.227 3.222 -2.980", "H 0.633 4.254 -0.874", "H -1.761 -0.073 -3.214", "H 0.481 -0.961 -3.292", "H -1.099 -1.794 -1.663", "H -1.119 -1.686 1.627", "H 1.507 0.211 3.199", "H 1.622 -1.109 2.379", "H -0.295 -0.668 2.593", "H -1.232 -0.064 1.409", "H -1.180 -3.110 0.116", "H 0.217 -2.821 0.739"], "saddle 1": ["O 0.710 -0.138 -1.272", "Si -0.886 -0.229 -0.837", "O -1.113 -0.193 0.805", "Si -2.099 -1.917 -1.905", "Si 0.678 -3.112 0.233", "Cl -1.605 1.650 -1.411", "O -0.545 2.024 2.290", "O 1.366 3.240 1.222", "O 2.256 2.031 -0.774", "H 1.108 -1.026 -1.051", "H -0.866 -1.014 1.273", "H -1.301 -2.461 -3.030", "H -3.373 -1.364 -2.444", "H -2.426 -2.993 -0.939", "H 1.956 -3.510 0.959", "H 0.142 -4.507 -0.046", "H -0.162 -2.828 1.486", "H -0.784 1.216 1.772", "H 1.731 2.718 0.375", "H -1.344 2.576 2.298", "H 0.560 2.720 1.661", "H 2.085 3.296 1.877", "H 1.712 1.227 -0.978", "H 2.202 2.592 -1.564"], "the products' complex": ["O 0.256 1.588 -1.694", "Si -0.748 0.389 -1.270", "O -0.670 0.162 0.350", "Si -0.328 -1.531 -2.539", "Si 2.043 -1.546 1.012", "Cl -2.739 0.965 -1.700", "O 0.251 2.095 2.086", "O -1.999 -1.807 1.508", "O 0.570 3.684 -0.110", "H 2.363 -0.506 0.007", "H -1.197 -0.574 0.779", "H 1.109 -1.897 -2.476", "H -0.711 -1.285 -3.953", "H -1.144 -2.649 -1.999", "H 1.603 -0.913 2.278", "H 3.263 -2.353 1.275", "H 0.981 -2.441 0.495", "H 0.475 3.221 0.761", "H -0.055 1.337 1.536", "H 1.089 1.802 2.474", "H -2.941 -1.816 1.272", "H -1.656 -2.656 1.185", "H 0.349 2.416 -1.131", "H -0.166 4.314 -0.148"]}, "run_times": ["search by a learned potential (OrbMol-v2) plus a model of solvation (24 atoms): 662 s on 32 vCPUs (AMD EPYC).", "convergence of saddles, with the descents to their ends, by B3LYP-D4 in C-PCM water, in PySCF, 12 runs (24 atoms): 134 to 1,984 s each on 8 vCPUs (AMD EPYC, Intel Xeon).", "relaxation of the lowest candidates by B3LYP-D4 in C-PCM water, in PySCF, 3 runs (24 atoms): 88 to 448 s each on 8 vCPUs (AMD EPYC, Intel Xeon).", "vibrations by B3LYP-D4 in C-PCM water, in PySCF, 3 runs (24 atoms): 720 to 757 s each on 16 vCPUs (AMD EPYC, Intel Xeon).", "def2-TZVPD single points in PySCF, in four functionals in SMD water, and in ωB97M-V also in C-PCM and a vacuum, 11 runs (2 to 24 atoms): 9 to 788 s each on 4 vCPUs (AMD EPYC, Intel Xeon).", "search by a learned potential (OrbMol-v2) plus a model of solvation, 2 runs (11 to 13 atoms): 25 to 124 s each on 16 vCPUs (AMD EPYC).", "relaxation of the lowest candidates by B3LYP-D4 in C-PCM water, in PySCF, 5 runs (2 to 13 atoms): 15 to 324 s each on 4 vCPUs (AMD EPYC).", "vibrations by B3LYP-D4 in C-PCM water, in PySCF, 5 runs (2 to 13 atoms): 7 to 368 s each on 4 vCPUs (AMD EPYC).", "search by a learned potential (OrbMol-v2) plus a model of solvation, 3 runs (2 to 10 atoms): 9 to 35 s each on 4 vCPUs (AMD EPYC)."]}